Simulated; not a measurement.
{"formula": "Sr3Ge5", "space_group": "Fdd2", "property": "electric field gradients and quadrupole couplings", "method": {"name": "r²SCAN", "program": "dft", "known_error": "In our tests on 74 crystals, 83 quadrupole couplings of various elements lay typically 10% from the measured ones, and within 25% four times in five, though small ones can be far off."}, "notes": ["The gradients are for atoms at rest. Vzz is the tensor's principal value of largest size. A coupling is the size of eQVzz/h, for the isotope's tabulated quadrupole moment Q (Stone, IAEA, INDC(NDS)-0833, 2021). A site's number counts its element's sites in the structure's order."], "caution": "Some of these results are doubtful; see the notes after them.", "values": {"sites": {"Sr1": {"Vzz_1e21_V_per_m2": 3.33, "asymmetry": 0.48, "isotope": "87Sr", "quadrupole_coupling_size_MHz": 24.5, "highest_NQR_line_MHz": 4.01}, "Sr2": {"Vzz_1e21_V_per_m2": 3.3, "asymmetry": 0.06, "isotope": "87Sr", "quadrupole_coupling_size_MHz": 24.3, "highest_NQR_line_MHz": 4.05}, "Ge1": {"Vzz_1e21_V_per_m2": 5.19, "asymmetry": 0.54, "Vzz_axis": "at 37° to its shortest bond (to Ge)", "isotope": "73Ge", "quadrupole_coupling_size_MHz": 24.6, "highest_NQR_line_MHz": 4.0}, "Ge2": {"Vzz_1e21_V_per_m2": -12.6, "asymmetry": 0.57, "Vzz_axis": "at 89° to its shortest bond (to Ge)", "isotope": "73Ge", "quadrupole_coupling_size_MHz": 59.6, "highest_NQR_line_MHz": 9.66}, "Ge3": {"Vzz_1e21_V_per_m2": -6.23, "asymmetry": 0.35, "Vzz_axis": "at 85° to its shortest bond (to Ge)", "isotope": "73Ge", "quadrupole_coupling_size_MHz": 29.5, "highest_NQR_line_MHz": 4.88}}}, "structure": {"cell": {"a": 6.246, "b": 18.846, "c": 14.691}, "sites": [["Sr", "8a", 0, 0, 0], ["Sr", "16b", 0.0182, 0.1696, 0.5019], ["Ge", "8a", 0, 0, 0.5723], ["Ge", "16b", 0.0092, 0.1633, 0.0848], ["Ge", "16b", 0.022, 0.1695, 0.9159]], "relaxed_in": "r²SCAN", "starting_structure": "a calculated one from the Alexandria database"}, "ground_state": {"method": "r²SCAN", "program": "dft", "energy_above_hull_meV_per_atom": 31, "magnetic_order": "none"}, "notes_on_the_results": {"notes": ["By Löwdin's projections, Ge1's p orbital along the axis of Vzz holds 0.82 electrons, and the two across it 0.99 each on average; Ge2's p orbital along the axis of Vzz holds 1.16 electrons, and the two across it 0.87 each on average; Ge3's p orbital along the axis of Vzz holds 1.12 electrons, and the two across it 0.87 each on average. These counts move charge from anions to cations, so they compare only between sites with like neighbours, and to about 0.03 electron. In our tests such counts followed large changes of a gradient, but not always those of about 10%.", "At Sr1 and Sr2, a coarser mesh of k-points may change the gradient by up to a quarter, or by 0.04 × 10²¹ V/m² where it is small.", "The remaining notes are on the crystal's structure and ground state.", "Another structure of this formula, one built by analogy with a form of Yb₃Ge₅, in space group P-62m, lies 14 meV per atom below the crystal.", "The ground state's bands, in r²SCAN, touch or overlap only slightly, and that functional can close a real gap."]}, "run_times": {"this_property": ["r²SCAN single point with electric field gradients, 2 runs (16 atoms): 37 s (240 k-points) and 47 s (480 k-points) on 16 vCPUs (Intel Xeon).", "r²SCAN single point (16 atoms, 240 k-points): 48 s on 16 vCPUs (Intel Xeon).", "Together these used 35 vCPU-minutes."]}}